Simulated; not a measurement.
{"formula": "CaPbI4", "space_group": "C2/m", "property": "effective masses", "method": {"name": "r²SCAN+rVV10 without spin–orbit coupling or phonons, as the bare bands' conductivity masses, averaged over each edge's carriers at 300 K", "program": "The DFT code and BoltzTraP2 26.3.1", "known_error": "Without spin–orbit coupling, masses in compounds of Tl, Pb, Bi, Po or At can be far off, and in our tests on two lead chalcogenides were about four times the measured ones or more."}, "notes": ["The layers lie in the bc plane.", "A carrier's mass is the harmonic mean over directions.", "The distance to the next band is the least at one k-point, among the states within 0.1 eV of the edge.", "Spin–orbit coupling on its heavy atoms can change the masses markedly.", "Coordinates of k are in the reciprocal axes of the conventional cell.", "The remaining notes are on the crystal's structure and ground state.", "Without spin–orbit coupling, the gap in r²SCAN+rVV10 of a halide of Tl or Pb is typically about 10% too narrow.", "With spin–orbit coupling a gap in r²SCAN+rVV10 is usually too narrow, so it needn't be nearer the real one than the gap without."], "structure": {"cell": {"a": 15.999, "b": 4.51, "c": 7.888, "beta": 119.18}, "sites": [["Ca", "2a", 0, 0, 0], ["Pb", "2d", 0, 0.5, 0.5], ["I", "4i", 0.1311, 0, 0.8072], ["I", "4i", 0.3718, 0, 0.7138]], "relaxed_in": "r²SCAN+rVV10", "starting_structure": "a calculated one from the Materials Project"}, "values": {"electron_mass_mₑ": 0.48, "electron_masses_by_direction_mₑ": {"along b": 0.26, "at 12° from c": 0.55, "at 12° from the normal to the bc plane": 1.9}, "electron_mass_within_layers_mₑ": 0.35, "electron_density_of_states_mass_mₑ": 0.61, "effective_density_of_conduction_states_at_300_K_per_cm3": 1.2e+19, "conduction_bottom_at": "zone-boundary point k = (1, 0, 0)", "distance_to_the_next_conduction_band_eV": 0.61, "hole_mass_mₑ": 0.87, "hole_masses_by_direction_mₑ": {"at 5° from the normal to the ab plane": 0.6, "along b": 1.0, "at 5° from a": 1.2}, "hole_mass_within_layers_mₑ": 0.8, "hole_density_of_states_mass_mₑ": 0.85, "effective_density_of_valence_states_at_300_K_per_cm3": 2e+19, "valence_top_at": "zone-boundary point k = (0, 0, 0.5)", "distance_to_the_next_valence_band_eV": 0.49}, "ground_state": {"method": "r²SCAN+rVV10", "program": "dft", "energy_above_hull_meV_per_atom": 1, "magnetic_order": "none"}, "run_times": {"this_property": ["r²SCAN+rVV10 single point with band energies, 2 runs (6 atoms, 45 k-points): 9 s (bands at 70 k-points) and 10 s (bands at 37 k-points) on 4 vCPUs (AMD EPYC).", "r²SCAN+rVV10 single point with band energies, 4 runs (6 atoms, 45 k-points): from 9 s (bands at 254 k-points) to 10 s (bands at 278 k-points) on 16 vCPUs (AMD EPYC), summing to 37 s.", "BoltzTraP2, band interpolation and Boltzmann transport (6 atoms, 3 bands, 603 irreducible k-points): 24 s on 4 vCPUs (Intel Xeon).", "Together these used 13 vCPU-minutes."]}}